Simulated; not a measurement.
{"formula": "PtAl2", "space_group": "Fm-3m", "property": "electron–phonon coupling and superconductivity", "method": {"name": "Harmonic phonons and their coupling to the electrons by linear response in r²SCAN, without spin–orbit coupling, and then the isotropic Eliashberg equations, with an assumed μ* of 0.13, the conventional value (arXiv:cond-mat/9604124), which we take at the phonons' root mean square energy", "program": "dft", "known_error": "In our tests on 39 superconductors it gave 0.3 to 5.5 times the measured transition temperature, and typically 1.3 times, on 20 its λ was typically 1.5 times the value inferred from experiment, and a few metals that hardly superconduct, or don't, got transitions of up to 12 K."}, "notes": ["The mesh of phonons stands for a supercell 13 Å wide. The electrons' smearing of 0.4 eV, with which the phonons were calculated, can hide a weak charge-density wave. For the sums over the Fermi surface, the phonons and their coupling were interpolated onto a much denser mesh.", "Spin–orbit coupling is left out, which may matter with Pt.", "Our own script gets the gap at 0 K, which is Δ and not 2Δ, from the isotropic transition by Mitrović's fit, the coherence length from that gap, and the penetration depth from λ and the plasma energy, as means over directions for a crystal without defects."], "caution": "Some of these results are doubtful; see the notes after them.", "values": {"electron_phonon_coupling_lambda": 0.43, "lambda_by_the_element_that_moves": {"Pt": 0.22, "Al": 0.21}, "three_lowest_branches_share_of_lambda_percent": 57, "most_strongly_coupled_share_of_the_zone_that_gives_half_of_lambda_percent": 41, "superconducting_temperature_K": 0.43, "superconducting_temperature_at_other_mu_star_K": {"0.10": 0.92, "0.16": 0.17}, "superconducting_temperature_anisotropic_K": 0.44, "superconducting_temperature_by_mcmillans_formula_K": 0.56, "superconducting_temperature_by_allen_and_dynes_formula_K": 0.57, "superconducting_gap_meV": 0.066, "london_penetration_depth_nm": 29, "coherence_length_nm": 2400, "sommerfeld_coefficient_with_phonon_enhancement_mJ_per_K2_per_mol_of_formula_units": 3.8, "states_of_both_spins_at_fermi_level_per_eV_per_atom": 0.38, "plasma_energy_eV": 8.2, "root_mean_square_fermi_speed_1e6_m_per_s": 1.08, "coupling_weighted_logarithmic_mean_phonon_energy_meV": 16, "coupling_weighted_root_mean_square_phonon_energy_meV": 24, "lambda_times_mean_square_phonon_energy_meV2": 250, "phonon_energy_below_which_half_of_lambda_lies_meV": 14, "highest_phonon_energy_meV": 41}, "measured": ["Measured: superconducting temperature 0.5 K (CaF2 type)."], "structure": {"cell": {"a": 5.904}, "sites": [["Pt", "4a", 0, 0, 0], ["Al", "8c", 0.25, 0.25, 0.25]], "relaxed_in": "r²SCAN", "starting_structure": "a measured one from the Crystallography Open Database"}, "ground_state": {"method": "r²SCAN", "program": "dft", "energy_above_hull_meV_per_atom": 0, "magnetic_order": "none"}, "notes_on_the_results": {"notes": ["The anisotropic transition temperature is from equations that let the gap vary over the Fermi surface, and follow the density of states away from the Fermi level. At a quarter of that temperature, the middle 90% of the states at the Fermi level have gaps of 0.058 to 0.072 meV, a spread of 20% of their mean. With a transition under 1 K, that spread is unsure, and isn't among the values.", "With an eighth of the points on the mesh for the Fermi surface, λ comes out within 1%, and the transition within 0.1 K. The full mesh's density of states is within 3% of the converged one. The phonons' own mesh wasn't refined. The phonons were calculated directly at none of the wavevectors that would double the primitive cell, so an instability there could be missed."]}, "run_times": {"this_property": ["r²SCAN single point (3 atoms, 6×6×6 k-mesh): 4 s on 4 vCPUs (AMD EPYC).", "r²SCAN relaxation, 2 runs (3 atoms): 6 s (9×9×9 k-mesh, 3 steps) and 7 s (16×16×16 k-mesh, 2 steps) on 4 vCPUs (AMD EPYC).", "r²SCAN DFPT electron–phonon coupling with its ground state, Boltzmann resistivity and Eliashberg equations (3 atoms, 9×9×9 k-mesh, 3×3×3 q-mesh, 24×24×24 fine k- and q-mesh): 2.8 min on 16 vCPUs (AMD EPYC).", "Together these used 45 vCPU-minutes."]}}